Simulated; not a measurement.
{"formula": "BaPbF6", "space_group": "R-3", "property": "doping limits", "method": {"name": "r²SCAN supercells of the charged native defects, at one k-point, corrected for their size, and set against HSE06's band edges", "program": "VASP 6.6.1, with our DFT code for the band edges and the permittivity, and pydefect 0.10.1 for the correction", "known_error": "Where two crystals' limits differed by 0.75 eV or more, the one with the lower value had reached the higher measured carrier density in 26 of 26 p-type pairs, mostly against three oxides, and 36 of 47 n-type ones, and in wide gaps the limits can be too hopeful by 0.7 eV or more."}, "notes": ["The limits are from vacancies of Ba, Pb and F; the vacancy of a whole PbF₆ ion; interstitial Ba, Pb and F; the antisites F on Ba, F on Pb, Ba on F, Pb on F, Pb on Ba and Ba on Pb. Net charges are in brackets, with any spin. With its electrons paired, each is taken at its usual charges, or, if it has none, at growing charges of both signs, up to one that is too great for it, and beyond 4 only as far as its ions' full charges lead. Unpaired electrons are tried where one of those states has a level for them. A listed state needn't be the defect's stable one anywhere in the gap, and at a high charge may include carriers that the host traps beside it. No molecular ion was calculated as an interstitial. The supercell has 64 atoms, and its images lie 10.0 Å apart. There, at one mean-value k-point, away from Γ, VASP relaxed 78 defect structures with PBEsol, and then, with r²SCAN, each defect's best at each charge that it held. A relaxation stops, often at its first step in the second functional, once it is predicted to gain under 4 meV more in the first or 8 meV in the second, and that gain is counted. One that runs out of steps may have up to 50 meV left. The size correction (after Kumagai and Oba) uses a static permittivity of 9.2 to 9.9 by axis.", "A limit is the Fermi level at which the first of these native defects costs nothing, and says nothing of whether a dopant dissolves or is shallow. The growth may be as rich in F as the element is at 0 K, and isn't limited by the hot gas.", "The remaining notes are on the crystal's structure and ground state.", "The gap of a halide in r²SCAN is typically 25 to 35% too narrow, by our tests."], "caution": "Some of these results are doubtful; see the notes after them.", "values": {"host_band_gap_eV": 5.36, "p_type_limit_above_valence_band_eV": null, "n_type_limit_below_conduction_band_eV": 0.96, "growth_for_these_limits": "the best for each doping", "are_only_lower_bounds": true}, "structure": {"cell": {"a": 7.449, "c": 7.517}, "sites": [["Ba", "3a", 0, 0, 0], ["Pb", "3b", 0, 0, 0.5], ["F", "18f", 0.059, 0.2379, 0.6768]], "relaxed_in": "r²SCAN", "starting_structure": "a calculated one from the Materials Cloud three-dimensional crystals database, as copied in the data set Massive Atomic Diversity"}, "ground_state": {"method": "r²SCAN", "program": "our DFT code", "energy_above_hull_meV_per_atom": 0, "magnetic_order": "none"}, "notes_on_the_results": {"notes": ["Aligned by the mean electrostatic potential, HSE06's valence-band top lies 0.98 eV below r²SCAN's, and its conduction-band bottom 0.37 eV above r²SCAN's, whose gap is 4.01 eV with the supercell's settings. These values leave out spin–orbit coupling, which widens the ground state's gap by 0.02 eV. The chemical potentials are bounded by the crystal's competing phases, calculated in our DFT code with r²SCAN at 0 K. Any lower form of its own formula is ignored.", "p-type limit: not settled, since a calculation gave no energy for interstitial Pb (4+), which might pin first. The structures that did settle put it at 0.74 eV or more, counted from the valence-band top into the gap. With the Fermi level at that value, the PbF₆ vacancy (2+) costs nothing. This is with chemical potentials, counted from the elements at 0 K, of −13.41 eV for Ba, −10.29 eV for Pb and 0.00 eV for F, in equilibrium with F₂ and solid PbF₄ from OQMD. The limit depends on how stable solid PbF₄ really is, for which only a predicted structure was used.", "In that growth, with the Fermi level at the valence-band top, the formation energies, in the order in which the donors would pin it, are −1.48 eV for the PbF₆ vacancy (2+), −0.60 eV for the F vacancy (+), −0.54 eV for interstitial F (+), −0.74 eV for Pb on Ba (2+), −0.67 eV for F on Pb (2+, spin 3/2), 0.33 eV for Ba on F (3+), 1.50 eV for Pb on F (4+, spin 1/2), 1.13 eV for interstitial Pb (3+, spin 1/2), 1.57 eV for Pb on F (3+), 0.71 eV for F on Pb (+, spin 1), 1.03 eV for Pb on Ba (+, spin 1/2), 2.31 eV for interstitial Ba (2+), 2.70 eV for interstitial Pb (2+), 3.32 eV for Ba on F (2+, spin 1/2), 4.42 eV for Pb on F (2+, spin 1/2), 6.11 eV for interstitial Pb (+, spin 1/2), 7.20 eV for Pb on F (+) and 7.44 eV for F on Ba (+). For a lower form of interstitial Ba (2+), interstitial Ba (+), Ba on F (+) and Pb on F (5+) there is only a rough estimate from PBEsol, by which each would pin the Fermi level later. Around the PbF₆ vacancy (2+), its 8 nearest Ba (at first 3.76 to 4.48 Å away) move about 0.1 Å outwards, counted from where the ion's middle was.", "n-type limit: 0.96 eV, counted from the conduction-band bottom into the gap. With the Fermi level there, the Ba vacancy (2−) costs nothing. This is in the growth that favours n-type doping most, with chemical potentials, counted from the elements at 0 K, of −9.97 eV for Ba, −4.81 eV for Pb and −1.49 eV for F, in equilibrium with solid Ba₂PbF₈ (structure by analogy) and solid Pb₃F₈ (structure by analogy). The limit depends on how stable solid Ba₂PbF₈ and solid Pb₃F₈ really are, for which only a predicted structure was used.", "In that growth, with the Fermi level at the conduction-band bottom, the formation energies, in the order in which the acceptors would pin it, are −1.91 eV for the Ba vacancy (2−), −1.61 eV for F on Ba (3−), −0.21 eV for interstitial F (−), −0.61 eV for the Pb vacancy (4−), 0.32 eV for F on Ba (2−, spin 1/2), 0.41 eV for Ba on Pb (2−), 0.27 eV for the F vacancy (−), 0.91 eV for the Pb vacancy (3−, spin 1/2), 1.63 eV for F on Pb (3−), 3.95 eV for F on Pb (2−, spin 1/2), 2.97 eV for Ba on Pb (−, spin 1/2), 3.46 eV for F on Ba (−) and 7.50 eV for F on Pb (−, spin 1). For F on Pb (5−), F on Pb (4−), Ba on F (−), Ba on F (3−), Pb on F (−) and Pb on F (3−) there is only a rough estimate from PBEsol, by which each would pin the Fermi level later. Around the Ba vacancy (2−), its 12 nearest F (at first 2.80 to 2.91 Å away) move about 0.15 Å outwards.", "HSE06 often falls short in a gap this wide. DD-RSH-CAM, a hybrid whose exact exchange follows the crystal's screening in r²SCAN, puts the band edges 8.5 eV apart, by our DFT code and without spin–orbit coupling. With its edges in place of HSE06's, the same defects would give an n-type limit of 1.78 eV. That can't be trusted across so large a difference, but the limits from HSE06 are probably too hopeful.", "The F vacancy (2+), the PbF₆ vacancy (3+), interstitial Ba (3+), F on Ba (3+), F on Ba (2+), F on Pb (3+) and Pb on Ba (3+) are left out, since each doesn't hold that charge here, and takes electrons from the valence band or from distant atoms. Whether a defect holds a charge was tested only in PBEsol or r²SCAN, so a state that is left out might be held with the Fermi level between r²SCAN's band edge and HSE06's. One of the runs for F on Pb (−, spin 1) gave no usable energy, so a cheaper form may have been missed. A hole or an electron in a wide orbital that is made of a band's own states is taken to move with that band's edge from r²SCAN to HSE06. The formation energies above include that change, which is 3.94 eV for F on Ba (+).", "A self-trapped electron in the perfect crystal, which isn't counted here, costs nothing with the Fermi level 1.15 eV below the conduction-band bottom, so by this method it pins the Fermi level there first."]}, "run_times": {"this_property": ["Our DFT code, r²SCAN single point (8 atoms, 81 k-points): 6 s on 4 vCPUs (AMD EPYC).", "Our DFT code, HSE06 single point with band energies (8 atoms, 54 k-points, bands at 2 k-points): 19 s on 16 vCPUs (AMD EPYC).", "Our DFT code, r²SCAN single point with band energies (8 atoms, 160 k-points, bands at 4 k-points): 8 s on 4 vCPUs (AMD EPYC).", "Our DFT code, r²SCAN DFPT Γ-point phonons, permittivity and Born charges with their ground state (8 atoms, 81 k-points, further k-points of its own for the field's response): 16 s on 16 vCPUs (AMD EPYC).", "pydefect, finite-size charge corrections, 110 runs: 2 to 4 s each on 4 vCPUs, summing to 4.2 min.", "Our DFT code, r²SCAN DFPT permittivity and Born charges with their ground state (8 atoms, 81 k-points, further k-points of its own for the field's response): 16 s on 16 vCPUs (Intel Xeon).", "Our DFT code, RPA@r²SCAN dielectric matrix at one q-point with its ground state (8 atoms, 4 k-points, 1,081 empty bands, 150 eV screening cutoff): 15 s on 16 vCPUs (Intel Xeon).", "Our DFT code, DD-RSH-CAM single point (8 atoms, 54 k-points): 21 s on 16 vCPUs (Intel Xeon).", "Our DFT code, DD-RSH-CAM's screened stand-in single point with band energies (8 atoms, 54 k-points, bands at 2 k-points): 23 s on 16 vCPUs (Intel Xeon).", "Its runs, timed or not, include those on the perfect crystal, and any on an element, but not those behind its hull of competing phases."]}}